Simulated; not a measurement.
{"formula": "CsEuSiS4", "space_group": "P2_12_12_1", "property": "a calculation that gave no result", "of": {"calculation": "magnetocrystalline anisotropy", "settings": {"functional": "r2SCAN", "self-consistent": true}}, "method": {"name": "magnetocrystalline anisotropy, for the crystal as relaxed in r²SCAN+rVV10", "program": "dft"}, "notes": ["The remaining notes are on the crystal's structure and ground state.", "r²SCAN puts Eu's filled 4f levels too high, which narrows the gap of a compound of divalent Eu or closes it, and its volume can be 5% too small. It also binds trivalent Eu too weakly, by about 0.6 eV for each Eu atom beyond its usual error, in our test against measurement.", "Beside the open 4f shell of trivalent Ce, Eu or Yb, the gap in r²SCAN+rVV10 usually opens at the 4f levels, and was 4 to 8 times too narrow in our tests on five oxides.", "r²SCAN+rVV10 can choose the wrong magnetic order, or give one to a crystal that really has none."], "caution": "The crystal's structure or ground state is in some doubt; see the notes after the results.", "structure": {"cell": {"a": 6.466, "b": 6.761, "c": 17.56}, "sites": [["Cs", "4a", -0.0094, 0.0098, 0.0324], ["Eu", "4a", 0.2118, 0.529, 0.7254], ["Si", "4a", 0.2152, 0.0192, 0.3357], ["S", "4a", 0.0432, 0.5169, 0.0915], ["S", "4a", 0.0674, 0.7514, 0.8569], ["S", "4a", 0.1116, 0.2467, 0.8468], ["S", "4a", 0.113, 0.0689, 0.2223]], "relaxed_in": "r²SCAN+rVV10", "starting_structure": "a measured one from the Crystallography Open Database"}, "ground_state": {"method": "r²SCAN+rVV10", "program": "dft", "energy_above_hull_meV_per_atom": 0, "magnetic_order": "ferromagnetic", "kind_of_order_is_decided_in_this_method": false}, "notes_on_the_results": {"notes": ["The anisotropy is not settled, since the spins' response to spin–orbit coupling comes out unstable. An unstable response may be the method's fault, or the calculated collinear order may be no minimum.", "The remaining notes are on the crystal's structure and ground state.", "Learned potentials relaxed some other structures of this formula and put them higher, and DFT didn't calculate them, so one may still be lower.", "Its Eu has a moment of about 6 μB, which marks it as trivalent, or nearly so. The real trivalent ion has no moment in its ground state, since its orbital moment, which is left out here, cancels its spin. r²SCAN+rVV10 also puts its one empty majority-spin 4f level at or just above the Fermi level, which closes any real gap or makes it far too narrow.", "The magnetic order is undecided, since the lowest states are too close to rank with confidence."]}, "run_times": {"this_calculation": ["r²SCAN single point with force-theorem magnetic anisotropy, stopped by an error, 3 runs (28 atoms, 18 k-points, spin-polarised): 4.6 to 7.6 min each on 16 vCPUs (AMD EPYC), summing to 18 min."]}}